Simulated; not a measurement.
{"formula": "LaPd9Sn2", "space_group": "P4/mmm", "property": "orbital make-up of the electronic states", "method": {"name": "r²SCAN, with Löwdin's projections of the states", "program": "our DFT code", "known_error": "In our tests on 61 crystals, our DFT code and VASP agreed within 0.05 eV on a centre and 1 point on a share nine times in ten, but another choice of orbitals often changes a share by 10 to 60% of itself, and typically moves a centre by 0.1 eV, or by 0.3 for an early metal's d and 0.7 for a metal's p."}, "notes": ["Our DFT code projects the states on free atoms' orbitals, made orthogonal by Löwdin's method, and our own script averages over energy, so counts and shares are approximate.", "A shell's centre is the mean energy of the middle 80% of its filled states, over all its element's atoms, and its marks are the means around their 10% and 90% points. Its count includes its share of the bonds, so a formally empty shell has one too.", "Energies are from the Fermi level, and states are counted down to −12 eV, or −17 for La 5d, Sn 5s and Sn 5p. A shell may have gaps between its marks, so its centre is a mean and needn't be a level. Weight in a distant band can pull a mark far out, and the centre too.", "Densities of states are of both spins, and are converged to about 5%, except beside narrow peaks and in dips. Those at the Fermi level are averaged over about 0.1 eV, so beside a steep edge they take in its tail.", "The rest of the states lies in shells that aren't named, such as most elements' outer s, or in no orbital, as between the atoms. Most metals' empty p shells aren't projected on, so their neighbours' counts and shares take in part of that weight.", "The d shell of La is wide enough to take in part of the neighbours' states, so its weight in the filled states and at the Fermi level can be too high.", "The f shell of La is empty in the free atom, so its count is mixed in from other states, and its weight in the filled states and at the Fermi level depends much on the projection.", "These states are calculated without spin–orbit coupling, which would split Sn 5p."], "structure": {"cell": {"a": 4.097, "c": 12.068}, "sites": [["La", "1a", 0, 0, 0], ["Pd", "1c", 0.5, 0.5, 0], ["Pd", "2e", 0, 0.5, 0.5], ["Pd", "2h", 0.5, 0.5, 0.3401], ["Pd", "4i", 0, 0.5, 0.1805], ["Sn", "2g", 0, 0, 0.339]], "relaxed_in": "r²SCAN", "starting_structure": "a calculated one from the Alexandria database"}, "values": {"filled_shells": {"La 5d": {"electrons_per_atom": 2.2, "centre_eV": -3.0, "lower_mark_eV": -4.8, "upper_mark_eV": -0.9}, "La 4f": {"electrons_per_atom": 0.3, "centre_eV": -2.56, "lower_mark_eV": -4.1, "upper_mark_eV": -1.1}, "Pd 4d": {"electrons_per_atom": 9.3, "centre_eV": -2.85, "lower_mark_eV": -4.6, "upper_mark_eV": -1.2}, "Sn 5s": {"electrons_per_atom": 1.4, "centre_eV": -7.71, "lower_mark_eV": -9.5, "upper_mark_eV": -1.1}, "Sn 5p": {"electrons_per_atom": 2.3, "centre_eV": -4.43, "lower_mark_eV": -5.8, "upper_mark_eV": -1.5}}, "states_at_the_fermi_level_per_eV_per_atom": 0.19, "mean_states_per_eV_per_atom_in_ranges_from_the_fermi_level": {"−1.5 to 0 eV": 0.84, "−0.3 to 0 eV": 0.18, "0 to 0.3 eV": 0.27, "0 to 1.5 eV": 0.33}, "shares_at_the_fermi_level_percent": {"Pd 4d": 38, "Sn 5p": 20, "La 5d": 9, "Sn 5s": 2, "La 4f": 1, "the rest": 30}, "states_at_the_fermi_level_per_eV_per_atom_of_its_element": {"La 5d": 0.22, "La 4f": 0.029, "Pd 4d": 0.097, "Sn 5s": 0.02, "Sn 5p": 0.23}}, "ground_state": {"method": "r²SCAN", "program": "our DFT code", "energy_above_hull_meV_per_atom": 20, "magnetic_order": "none"}, "notes_on_the_results": {"notes": ["Within 1.5 eV of the Fermi level the density of states, per eV and atom and averaged over about 0.1 eV, is highest (1.69) at the lower end of that range. Within 1.5 eV of the Fermi level it is lowest (0.19) at −0.10 eV."]}, "run_times": {"this_property": ["Our DFT code, r²SCAN single point with density of states (12 atoms, 243 k-points, 1,536-point k-mesh for the density of states): 27 s on 16 vCPUs (AMD EPYC)."]}}